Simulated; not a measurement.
{"formula": "Y2SiS", "space_group": "I4_1/amd", "property": "band gap", "method": {"name": "HSE06, without phonons or spin–orbit coupling", "program": "dft", "known_error": "In our tests HSE06 closed several narrow gaps, of up to 0.3 eV, and an optical one of 0.75 eV. A zero can also be false where the real crystal has a lower symmetry."}, "notes": ["The calculation keeps the crystal's symmetry, so it could miss a gap that needs orbitals or charges to order, or atoms to pair."], "values": {"band_gap_eV": 0.0}, "structure": {"origin_choice": 2, "cell": {"a": 5.704, "c": 11.445}, "sites": [["Y", "8e", 0, 0.25, 0.1252], ["Si", "4a", 0, 0.75, 0.125], ["S", "4b", 0, 0.25, 0.375]], "relaxed_in": "r²SCAN", "starting_structure": "a calculated one from the Alexandria database"}, "ground_state": {"method": "r²SCAN", "program": "dft", "energy_above_hull_meV_per_atom": 17, "band_gap_eV": 0.0, "magnetic_order": "none"}, "notes_on_the_results": {"notes": ["The valence and conduction bands overlap, by at least 0.62 eV."]}, "run_times": {"this_property": ["HSE06 single point with band energies (8 atoms, 75 k-points, bands at 9 k-points): 14 s on 16 vCPUs (Intel Xeon 6975P-C)."]}}